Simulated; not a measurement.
{"formula": "La2AgIn7", "space_group": "P4mm", "property": "relaxed structure and formation energy", "method": {"name": "r²SCAN", "program": "dft", "known_error": "On alloys and other crystals with few anions or none in our tests, it missed measured formation enthalpies by 0.05 eV per atom and volumes by 1.5% on average. Its competing phases and elements may have used any of our builds. Put on one zero, their energies agreed within 0.13 meV per atom in nine of ten, but about one magnetic run in fifty ended in another state."}, "notes": ["The hull is built from a list of measured and predicted phases of these elements, in the same method. Most of those were relaxed by a learned potential and then loosely by DFT, which in a few left the potential's cell as it was.", "In our tests the cohesive energies of 22 transition metals missed by 0.4 eV per atom on average, and a compound carries its elements' errors in proportion.", "The states at the Fermi level are averaged over about 0.1 eV.", "A label such as La1 counts that element's sites, in the structure's order.", "The formation energy is relative to double hcp La, fcc Ag and tetragonal In.", "Our list of phases has no other structure of this formula, so none was compared."], "structure": {"cell": {"a": 4.739, "c": 11.901}, "sites": [["La", "1a", 0, 0, 0], ["La", "1b", 0.5, 0.5, 0.4936], ["Ag", "1a", 0, 0, 0.3753], ["In", "1a", 0, 0, 0.5957], ["In", "1b", 0.5, 0.5, 0.1106], ["In", "1b", 0.5, 0.5, 0.8824], ["In", "2c", 0.5, 0, 0.2556], ["In", "2c", 0.5, 0, 0.7417]], "relaxed_in": "r²SCAN", "before_relaxation": {"source": "a guess, made by putting other elements into a known structure and scaling its cell", "space_group": "P4mm", "cell": {"a": 4.791, "c": 11.296}, "sites": [["La", "1a", 0, 0, 0], ["La", "1b", 0.5, 0.5, 0.496], ["Ag", "1a", 0, 0, 0.3672], ["In", "1a", 0, 0, 0.6071], ["In", "1b", 0.5, 0.5, 0.1092], ["In", "1b", 0.5, 0.5, 0.8723], ["In", "2c", 0.5, 0, 0.2415], ["In", "2c", 0.5, 0, 0.7425]]}}, "values": {"formation_energy_eV_per_atom": -0.43, "energy_above_hull_meV_per_atom": 64, "cohesive_energy_eV_per_atom": 3.18, "band_gap_eV": 0.0, "states_at_fermi_level_per_eV_per_atom": 0.28, "unenhanced_sommerfeld_coefficient_mJ_per_K2_per_mol_of_atoms": 0.66, "density_g_per_cm3": 7.39, "volume_Å3_per_atom": 26.73, "magnetic_order": "none", "dimensions_of_bonding": 3, "is_polar": true, "nearest_neighbours_Å": {"Ag–In": 2.62, "In–In": 2.72, "La–In": 3.56}, "neighbours": {"La1": "16 In at 3.60 to 3.88 Å", "La2": "12 In (4 at 3.56, 4 at 3.69 and 4 at 3.79 Å) and 4 Ag at 3.63 Å", "Ag": "5 In (1 at 2.62 and 4 at 2.76 Å) and 4 La at 3.63 Å", "In1": "1 Ag at 2.62 Å, 4 In at 2.94 Å and 4 La at 3.56 Å", "In2 and In3": "5 In at 2.72 to 2.93 Å and 4 La at 3.60 to 3.63 Å", "In4": "2 Ag at 2.76 Å, 6 In (2 at 2.93 and 4 at 3.35 Å) and 4 La (2 at 3.69 and 2 at 3.86 Å) [distorted cuboctahedron]", "In5": "8 In (2 at 2.90, 2 at 2.94 and 4 at 3.35 Å) and 4 La (2 at 3.79 and 2 at 3.88 Å) [distorted cuboctahedron]"}, "lowest_mixture_of_other_formulas": [{"formula": "LaIn3", "space_group": "P6_3/mmc", "share_of_atoms": 0.756, "formation_energy_eV_per_atom": -0.598, "structure_is_by_analogy": true}, {"formula": "LaAg6In6", "space_group": "Immm", "share_of_atoms": 0.144, "formation_energy_eV_per_atom": -0.247, "structure_is_from": "Alexandria"}, {"formula": "AgIn2", "space_group": "Fm-3m", "share_of_atoms": 0.1, "formation_energy_eV_per_atom": -0.066, "structure_is_by_analogy": true}], "energy_above_that_mixture_meV_per_atom": 64}, "notes_on_the_results": {"notes": ["DFT reaches this structure both by itself and after a learned potential has taken the relaxation's first steps. No distortion of lower symmetry was looked for, except any that an order of spins or orbitals brings, so the crystal may be unstable against one.", "The AgIn₂ in the mixture lies 19 meV per atom below a measured form, which is in space group I4/mcm (COD 1509415).", "No lower state came from starting with parallel or opposed spins.", "It has no gap, as the valence and conduction bands overlap, by at least 0.56 eV."]}, "run_times": {"relaxation_and_ground_state": ["The learned potential PET-MAD, first guess at the structure, which DFT may not use (10 atoms): 8 s on 4 vCPUs (AMD EPYC).", "r²SCAN single point, 8 runs (10 atoms): from 13 s (128 k-points, light settings) to 30 s (384 k-points) on 4 vCPUs (AMD EPYC), summing to 2.8 min.", "r²SCAN single point, 4 runs (20 atoms, 64 k-points, spin-polarised, light settings): 15 to 32 s each on 16 vCPUs (AMD EPYC), summing to 81 s.", "r²SCAN relaxation (10 atoms, 144 k-points, 5 steps): 13 s on 16 vCPUs (AMD EPYC).", "r²SCAN relaxation (10 atoms, 64 k-points, 4 steps): 17 s on 4 vCPUs (AMD EPYC).", "r²SCAN single point with band energies, 2 runs (10 atoms, 196 k-points): 13 s (bands at 104 k-points) and 32 s (bands at 271 k-points) on 16 vCPUs (AMD EPYC).", "r²SCAN single point with band energies, 2 runs (10 atoms, 196 k-points): 20 s (bands at 6 k-points) and 30 s (bands at 40 k-points) on 4 vCPUs (AMD EPYC).", "Together these used 53 vCPU-minutes."]}}